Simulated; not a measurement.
{"formula": "C14H26Mo2N3NaO17", "space_group": "P1", "property": "band gap and magnetic moments under pressure", "method": {"name": "r²SCAN+U+rVV10 (U = 2.7 eV on Mo), from cells of slightly less and more volume with the shape and atoms relaxed, at 0 K", "program": "dft", "known_error": "In our tests of r²SCAN on nine mostly stiff crystals without moments, the gap's dE/d ln V was on average 1.0 eV from the measured one and its dE/dP 7 meV per GPa, though a soft crystal's error per GPa can be many times that, and those tests say nothing of a magnet's slopes."}, "notes": ["The remaining notes are on the crystal's structure and ground state.", "A U works against bonds between atoms of Mo or W, and favours moments in their place. There are such bonds in this crystal, whose energy above the hull may therefore be much too high, unless the competing phases have them too.", "r²SCAN+U+rVV10 can choose the wrong magnetic order, or give one to a crystal that really has none."], "caution": "The crystal's structure or ground state is in some doubt; see the notes after the results.", "structure": {"cell": {"a": 7.416, "b": 7.636, "c": 10.782, "alpha": 71.83, "beta": 75.94, "gamma": 83.44}, "sites": [["Na", "1a", -0.0007, -0.0076, -0.0061], ["Mo", "1a", 0.7781, 0.5606, 0.2988], ["Mo", "1a", 0.8659, 0.6212, 0.4974], ["C", "1a", 0.3604, 0.5538, 0.2917], ["C", "1a", 0.3701, 0.9873, 0.1167], ["C", "1a", 0.4186, 0.3523, 0.3298], ["C", "1a", 0.4736, 0.283, 0.5516], ["C", "1a", 0.4871, 0.8615, 0.2073], ["C", "1a", 0.4959, 0.5402, 0.715], ["C", "1a", 0.5552, 0.6432, 0.0681], ["C", "1a", 0.5665, 0.7237, 0.7057], ["C", "1a", 0.5909, 0.2527, 0.6544], ["C", "1a", 0.6733, 0.1456, 0.3872], ["C", "1a", 0.713, 0.7557, 0.9712], ["C", "1a", 0.7517, 0.3472, 0.789], ["C", "1a", 0.7969, 0.1899, 0.2476], ["C", "1a", 0.9602, 0.3618, 0.7468], ["O", "1a", 0.021, 0.7917, 0.423], ["O", "1a", 0.0271, 0.4707, 0.6311], ["O", "1a", 0.0573, 0.2754, 0.8266], ["O", "1a", 0.0783, 0.0647, 0.5397], ["O", "1a", 0.1014, 0.8749, 0.7959], ["O", "1a", 0.1678, 0.4037, 0.0008], ["O", "1a", 0.2692, 0.9383, 0.0612], ["O", "1a", 0.3886, 0.16, 0.1095], ["O", "1a", 0.4683, 0.8281, 0.7641], ["O", "1a", 0.6423, 0.68, 0.4285], ["O", "1a", 0.7203, 0.9208, 0.9542], ["O", "1a", 0.7314, 0.7614, 0.6345], ["O", "1a", 0.8378, 0.6588, 0.9083], ["O", "1a", 0.8459, 0.0746, 0.1877], ["O", "1a", 0.846, 0.3601, 0.1977], ["O", "1a", 0.9113, 0.7071, 0.1647], ["O", "1a", 0.927, 0.4143, 0.4236], ["N", "1a", 0.5208, 0.6666, 0.2048], ["N", "1a", 0.5677, 0.3142, 0.4075], ["N", "1a", 0.6538, 0.4174, 0.6771], ["H", "1a", 0.0228, 0.1843, 0.4978], ["H", "1a", 0.0506, 0.404, 0.0667], ["H", "1a", 0.0554, 0.9781, 0.4959], ["H", "1a", 0.0898, 0.9534, 0.7064], ["H", "1a", 0.1311, 0.3713, 0.9296], ["H", "1a", 0.2348, 0.8397, 0.7901], ["H", "1a", 0.2453, 0.5796, 0.2402], ["H", "1a", 0.2945, 0.2496, 0.0619], ["H", "1a", 0.2993, 0.269, 0.3889], ["H", "1a", 0.3135, 0.6008, 0.3803], ["H", "1a", 0.3698, 0.3949, 0.5572], ["H", "1a", 0.3949, 0.1577, 0.5817], ["H", "1a", 0.4027, 0.5691, 0.6461], ["H", "1a", 0.4148, 0.4794, 0.816], ["H", "1a", 0.4166, 0.8579, 0.3095], ["H", "1a", 0.4298, 0.6867, 0.0282], ["H", "1a", 0.4708, 0.3058, 0.2414], ["H", "1a", 0.5045, 0.1744, 0.7494], ["H", "1a", 0.5806, 0.0353, 0.4025], ["H", "1a", 0.5885, 0.4982, 0.0769], ["H", "1a", 0.6188, 0.9257, 0.1867], ["H", "1a", 0.7142, 0.1638, 0.6354], ["H", "1a", 0.7086, 0.4301, 0.8583], ["H", "1a", 0.7172, 0.2053, 0.8457], ["H", "1a", 0.7617, 0.0935, 0.4594], ["H", "1a", 0.9484, 0.7407, 0.8531]], "relaxed_in": "r²SCAN+U+rVV10 (U = 2.7 eV on Mo)", "starting_structure": "a measured one from the Crystallography Open Database"}, "values": {"gap_slope_with_pressure_meV_per_GPa": 57.2, "gap_slope_with_log_volume_eV": -1.15, "least_direct_gap_slope_with_log_volume_eV": -1.0, "log_moment_slope_with_log_volume": null, "hydrostatic_bulk_modulus_GPa": 20.1}, "ground_state": {"method": "r²SCAN+U+rVV10", "program": "dft", "energy_above_hull_meV_per_atom": 161, "band_gap_eV": 3.13, "magnetic_order": "ferrimagnetic"}, "notes_on_the_results": {"notes": ["With 2% less and more volume (steps of 0.02 in ln V), and the shape and atoms relaxed, in the same magnetic order, the pressure changes by +0.43 and −0.37 GPa, which is a bulk modulus of 20.1 GPa. Each 1% of volume changes a by 0.38%, b by 0.33% and c by 0.27%, and the angles too.", "The r²SCAN+U+rVV10 gap changes by +20 meV when squeezed and by −26 meV when stretched, so dE/d ln V is −1.15 eV and dE/dP is 57.2 meV per GPa.", "The least direct gap changes by +22 meV when squeezed and by −18 meV when stretched, so its dE/d ln V is −1.00 eV and its dE/dP is 49.7 meV per GPa.", "The moments are too weak for a slope, at 0.016 μB per atom. From the squeezed cell to the stretched one, the integral of the spin density's size is 0.011, 0.016 and 0.020 μB per atom.", "The remaining notes are on the crystal's structure and ground state.", "Where a spin is spread over several atoms, as here, the gap in r²SCAN+U+rVV10 was mostly from a tenth to nearly all of HSE06's in our tests."]}, "run_times": {"this_property": ["r²SCAN+U+rVV10 relaxation in a fixed cell, 9 runs (63 atoms, 75 k-points, spin-polarised): from 4.2 min (6 steps) to 19 min (12 steps) on 16 vCPUs, summing to 99 min.", "r²SCAN+U+rVV10 single point with band energies, 3 runs (63 atoms, 75 k-points, spin-polarised): from 3.0 min (bands at 68 k-points) to 3.2 min (bands at 70 k-points) on 16 vCPUs (Intel Xeon), summing to 9.4 min.", "Together these used 29 vCPU-hours."]}}